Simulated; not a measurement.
{"formula": "Na2InAlTe4", "space_group": "I-4", "property": "effective masses", "method": {"name": "r²SCAN+rVV10 without spin–orbit coupling or phonons, as the bare bands' conductivity masses, averaged over each edge's carriers at 300 K", "program": "The DFT code and BoltzTraP2 26.3.1", "known_error": "In our tests against HSE06 with spin–orbit coupling, r²SCAN's mean masses were 8% off for the electrons of 12 semiconductors and 13% off for the holes of nine, which were mostly too light."}, "notes": ["A carrier's mass is the harmonic mean over directions.", "The distance to the next band is the least at one k-point, among the states within 0.1 eV of the edge.", "Spin–orbit coupling on its heavy atoms can change the masses markedly.", "The remaining notes are on the crystal's structure and ground state.", "The gap in r²SCAN+rVV10 is typically 20 to 30% too narrow, by our tests.", "With spin–orbit coupling a gap in r²SCAN+rVV10 is usually too narrow, so it needn't be nearer the real one than the gap without."], "values": {"electron_mass_mₑ": 0.31, "electron_masses_by_direction_mₑ": {"in the ab plane": 0.29, "along c": 0.35}, "electron_density_of_states_mass_mₑ": 0.29, "effective_density_of_conduction_states_at_300_K_per_cm3": 3.9e+18, "conduction_bottom_at": "Γ", "distance_to_the_next_conduction_band_eV": 0.72, "hole_mass_mₑ": 0.67, "hole_masses_by_direction_mₑ": {"in the ab plane": 0.99, "along c": 0.41}, "hole_density_of_states_mass_mₑ": 0.67, "effective_density_of_valence_states_at_300_K_per_cm3": 1.4e+19, "valence_top_at": "Γ", "distance_to_the_next_valence_band_eV": 0.36}, "structure": {"cell": {"a": 7.231, "c": 10.708}, "sites": [["Na", "2a", 0, 0, 0], ["Na", "2c", 0, 0.5, 0.25], ["In", "2b", 0, 0, 0.5], ["Al", "2d", 0, 0.5, 0.75], ["Te", "8g", 0.2067, 0.2615, 0.6314]], "relaxed_in": "r²SCAN+rVV10", "starting_structure": "a calculated one, made by putting other elements into a structure from the Materials Project or the Crystallography Open Database and relaxing it with the learned potential PET-OMat"}, "ground_state": {"method": "r²SCAN+rVV10", "program": "dft", "energy_above_hull_meV_per_atom": 14, "magnetic_order": "none"}, "run_times": {"this_property": ["r²SCAN+rVV10 single point with band energies, 2 runs (8 atoms, 4×4×4 k-mesh): 21 s (bands at 34 k-points) and 45 s (bands at 52 k-points) on 4 vCPUs (Intel Xeon).", "r²SCAN+rVV10 single point with band energies, 4 runs (8 atoms, 4×4×4 k-mesh): from 8 s (bands at 192 k-points) to 27 s (bands at 320 k-points) on 16 vCPUs (Intel Xeon), summing to 79 s.", "BoltzTraP2, band interpolation and Boltzmann transport (8 atoms, 4 bands, 447 irreducible k-points): 17 s on 4 vCPUs (AMD EPYC).", "Together these used 27 vCPU-minutes."]}}